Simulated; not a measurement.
{"series": "5.99 guests per nm² at the asymmetric 52.2° boundary (3 -4 0)/(2 -11 10) (Σ75) of RuAl (CsCl type)", "what_changes": "the guest", "about": "These values are gathered from the members' own records, and the series may have further members that aren't given here. A pair of members is compared in the methods that have both. The methods disagree on it if two put it in opposite orders, each by more than any stated margin, and it's otherwise too close to tell if one is within that margin. Signs are counted likewise. A percentage is null where the mean size is within the margin. Agreement between methods doesn't show that they're right.", "quantities": [{"quantity": "the added specific resistance at 300 K, in fΩ m²", "methods_and_checks": ["Plane-wave DFT, of one flat boundary in a small repeat, which r²SCAN relaxed from learned potentials' proposals. Clean, it has about 1.3 fΩ m² in r²SCAN. A resistance is from the Landauer transmission, and leaves out the perfect crystals' ballistic one. We found no usable measurement of what a known amount of an impurity adds to a boundary's resistance. On elemental metals' clean boundaries this method missed its lab check, as in earlier studies, since real polycrystals resisted up to several times as much. These energies haven't been compared with measurements."], "members": [{"member": "Al in place of Ru", "note": "The added resistance includes any change of the host's own form, which wasn't told apart from the guests' effect. Fewer than two of the independent searches ended on a form that r²SCAN puts within 0.03 J/m² of this one, so a lower one may well exist. The disturbed atoms spread over 12 Å, which leaves on average only 5 Å of undisturbed crystal between one boundary and the next, so thicker grains may give other values. In PBEsol: a crystal's potential in the slab strays from its bulk's by over 0.15 eV somewhere, so the slab may be too short.", "r²SCAN": 1.36, "PBEsol": 1.34, "LAK": 1.39}, {"member": "Ru in place of Al", "note": "The added resistance includes any change of the host's own form, which wasn't told apart from the guests' effect. Moments lower the guest's cell of the bulk by 0.44 eV in r²SCAN (with up to 1.4 μB), 0.11 eV in PBEsol (with up to 1.2 μB) and 0.19 eV in RPBE (with up to 1.3 μB). Every method finds them, so they may well be real. The energy takes that state, unrelaxed, but the structure and the resistance are those of the higher state without spin.", "r²SCAN": 0.37, "PBEsol": 0.349, "LAK": 0.388}], "agreement": {"margin": 0.02, "all methods": {"on_each_member's_sign": {"agree": 2, "disagree": 0}, "on_each_pair's_order": {"agree": 1, "disagree": 0}}, "PBEsol against r²SCAN": {"on_each_member's_sign": {"agree": 2, "disagree": 0}, "on_each_pair's_order": {"agree": 1, "disagree": 0}, "mean_difference": -0.0205, "mean_absolute_difference_as_percent_of_the_mean_size": 2.4, "mean_absolute_difference_in_changes_between_members_as_percent_of_their_mean_size": 0.1}, "LAK against r²SCAN": {"on_each_member's_sign": {"agree": 2, "disagree": 0}, "on_each_pair's_order": {"agree": 1, "disagree": 0}, "mean_difference": 0.024, "mean_absolute_difference_as_percent_of_the_mean_size": 2.8, "mean_absolute_difference_in_changes_between_members_as_percent_of_their_mean_size": 1.2}}}, {"quantity": "the segregation energy from the bulk, in eV for each guest, which favours the boundary if negative", "methods_and_checks": ["Plane-wave DFT, of one flat boundary in a small repeat, which r²SCAN relaxed from learned potentials' proposals. Clean, it has about 1.3 fΩ m² in r²SCAN. A resistance is from the Landauer transmission, and leaves out the perfect crystals' ballistic one. We found no usable measurement of what a known amount of an impurity adds to a boundary's resistance. On elemental metals' clean boundaries this method missed its lab check, as in earlier studies, since real polycrystals resisted up to several times as much. These energies haven't been compared with measurements."], "members": [{"member": "Al in place of Ru", "note": "The added resistance includes any change of the host's own form, which wasn't told apart from the guests' effect. Fewer than two of the independent searches ended on a form that r²SCAN puts within 0.03 J/m² of this one, so a lower one may well exist. The disturbed atoms spread over 12 Å, which leaves on average only 5 Å of undisturbed crystal between one boundary and the next, so thicker grains may give other values. In PBEsol: a crystal's potential in the slab strays from its bulk's by over 0.15 eV somewhere, so the slab may be too short.", "r²SCAN": -0.66, "PBEsol": -0.72, "RPBE": -0.66}, {"member": "Ru in place of Al", "note": "The added resistance includes any change of the host's own form, which wasn't told apart from the guests' effect. Moments lower the guest's cell of the bulk by 0.44 eV in r²SCAN (with up to 1.4 μB), 0.11 eV in PBEsol (with up to 1.2 μB) and 0.19 eV in RPBE (with up to 1.3 μB). Every method finds them, so they may well be real. The energy takes that state, unrelaxed, but the structure and the resistance are those of the higher state without spin.", "r²SCAN": -0.48, "PBEsol": -0.81, "RPBE": -0.66}], "agreement": {"margin": 0.1, "all methods": {"on_each_member's_sign": {"agree": 2, "disagree": 0}, "on_each_pair's_order": {"agree": 0, "disagree": 0, "too_close_to_tell": 1}}, "PBEsol against r²SCAN": {"on_each_member's_sign": {"agree": 2, "disagree": 0}, "on_each_pair's_order": {"agree": 0, "disagree": 0, "too_close_to_tell": 1}, "mean_difference": -0.195, "mean_absolute_difference_as_percent_of_the_mean_size": 34.2, "mean_absolute_difference_in_changes_between_members_as_percent_of_their_mean_size": 150.0}, "RPBE against r²SCAN": {"on_each_member's_sign": {"agree": 2, "disagree": 0}, "on_each_pair's_order": {"agree": 0, "disagree": 0, "too_close_to_tell": 1}, "mean_difference": -0.09, "mean_absolute_difference_as_percent_of_the_mean_size": 15.8, "mean_absolute_difference_in_changes_between_members_as_percent_of_their_mean_size": 100.0}}}]}